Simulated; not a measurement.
{"formula": "GaNb3O9", "space_group": "Pmc2_1", "property": "Seebeck coefficient against doping and temperature", "of": {"carriers": "holes"}, "method": {"name": "Boltzmann equation at a constant relaxation time, on HSE06's bands with spin–orbit coupling, as our own script fitted them to its levels and r²SCAN's", "program": "The DFT code and BoltzTraP2 26.3.1", "known_error": "In our only tests with gaps over 1 eV in r²SCAN, on three oxides and TiCoSb, whose gaps reach 2.2 eV, it fell short of all 14 measured coefficients, typically by a third. Our checks add no k-points between the lines that a note describes, so a value can occasionally be off by several times what they show, above all where many bands cross near an edge, as in a supercell."}, "notes": ["Each mass is that of one parabolic band with as many holes and the same conductivity or Seebeck coefficient.", "The values without an axis are for grains of all orientations side by side.", "While one sign of carrier conducts, the coefficient depends on how the relaxation time changes with energy, and not on its length. The second set of values has scattering in proportion to the density of states, which in doped crystals missed measurements by more, nearly always falling short, and sometimes had the wrong sign.", "Doping only moves the Fermi level in the static crystal's bands, which is crude at 10²¹ per cm³. Phonon drag and polarons are left out, and whether the crystal can be so doped or so heated isn't calculated.", "The remaining notes are on the crystal's structure and ground state.", "In a wide-gap oxide of Ti, V, Nb, Ta, Mo or W, the gap in r²SCAN is typically 0 to 15% below the measured edge of absorption, by our tests."], "caution": "Some of these results are doubtful; see the notes after them.", "values": {"net_doping_per_cm3": [1e+18, 1e+19, 1e+20, 1e+21], "seebeck_coefficient_microvolt_per_K": {"300 K": [685, 486, 290, 109], "600 K": [754, 556, 358, 163], "900 K": [798, 600, 402, 206]}, "seebeck_coefficient_with_scattering_by_density_of_states_microvolt_per_K": {"300 K": [643, 445, 251, 90], "600 K": [719, 521, 323, 130], "900 K": [758, 560, 362, 164]}, "seebeck_coefficient_by_axis_microvolt_per_K": {"a": {"300 K": [678, 480, 283, 100], "600 K": [739, 541, 343, 146], "900 K": [777, 579, 380, 183]}, "b": {"300 K": [694, 496, 300, 117], "600 K": [761, 562, 364, 168], "900 K": [799, 600, 402, 205]}, "c": {"300 K": [673, 475, 281, 120], "600 K": [804, 606, 410, 234], "900 K": [882, 684, 486, 296]}}, "conductivity_over_relaxation_time_1e18_per_ohm_m_s": {"300 K": [0.012, 0.12, 1.2, 10], "600 K": [0.0092, 0.092, 0.91, 8.2], "900 K": [0.0068, 0.068, 0.68, 6.1]}, "conductivity_over_relaxation_time_by_axis_1e18_per_ohm_m_s": {"a": {"300 K": [0.017, 0.17, 1.7, 14], "600 K": [0.012, 0.12, 1.2, 11], "900 K": [0.0085, 0.085, 0.84, 7.3]}, "b": {"300 K": [0.016, 0.16, 1.6, 15], "600 K": [0.013, 0.13, 1.3, 12], "900 K": [0.01, 0.1, 0.99, 9.1]}, "c": {"300 K": [0.0022, 0.022, 0.21, 1.8], "600 K": [0.002, 0.02, 0.19, 1.9], "900 K": [0.002, 0.02, 0.2, 2.0]}}, "fermi_level_below_the_valence_band_top_eV": {"300 K": [-0.14, -0.08, -0.02, 0.06], "600 K": [-0.35, -0.23, -0.11, 0.03], "900 K": [-0.57, -0.39, -0.21, -0.02]}, "conductivity_mass_in_electron_masses": {"300 K": [2.4, 2.4, 2.4, 2.7], "600 K": [3.1, 3.1, 3.1, 3.4], "900 K": [4.1, 4.1, 4.2, 4.6]}, "seebeck_mass_in_electron_masses": {"300 K": [4.4, 4.4, 4.4, 4.0], "600 K": [3.8, 3.8, 3.7, 3.5], "900 K": [3.5, 3.5, 3.5, 3.4]}, "highest_power_factor_over_relaxation_time_1e10_W_per_m_K2_s": {"300 K": 14, "600 K": 22, "900 K": 26}, "doping_at_that_power_factor_per_cm3": {"300 K": 5e+20, "600 K": 8e+20, "900 K": 1e+21}, "seebeck_coefficient_at_that_power_factor_microvolt_per_K": {"300 K": 163, "600 K": 182, "900 K": 206}, "gap_of_these_bands_eV": 4.05}, "structure": {"cell": {"a": 8.649, "b": 4.851, "c": 7.482}, "sites": [["Ga", "2a", 0, 0.0274, 0], ["Nb", "2b", 0.5, 0.0114, 0.1856], ["Nb", "4c", 0.1914, 0.488, 0.7612], ["O", "2a", 0, 0.2435, 0.3108], ["O", "2a", 0, 0.2571, 0.6676], ["O", "2b", 0.5, 0.1556, 0.9682], ["O", "4c", 0.1582, 0.3023, 0.9905], ["O", "4c", 0.3234, 0.2374, 0.6535], ["O", "4c", 0.3394, 0.2557, 0.3012]], "relaxed_in": "r²SCAN", "starting_structure": "a calculated one from the Open Quantum Materials Database"}, "ground_state": {"method": "r²SCAN", "program": "dft", "energy_above_hull_meV_per_atom": 90, "magnetic_order": "none"}, "notes_on_the_results": {"notes": ["The bands are r²SCAN's, corrected by a fit to HSE06's own levels at 38 k-points. Near the edges the fit misses a point that is left out of it by about 6 meV, on average.", "The bands have a gap of 4.05 eV, against a gap of 3.06 eV in r²SCAN with spin–orbit coupling.", "Within 0.3 eV of their top, the valence bands have maxima at the zone-boundary point k = (0, 0, 0.5) (one valley, shared by 2 bands), at Γ (one valley, 0.15 eV lower), at the zone-boundary point k = (0, 0, 0.5) (one valley, shared by 2 bands, 0.25 eV lower) and at a point near k = (0.27, 0, 0.25) (4 valleys, in one spin–orbit branch, 0.30 eV lower). Here k is in the reciprocal axes of the conventional cell. Valleys with a barrier of under 15 meV between them count as one. Where the coupling parts the spins, a valley that is named for a point may lie beside it. Where two bands cross, the interpolation can make the crossing look like a valley.", "The sums count the calculated bands' states within 1.2 eV of the band edges, with BoltzTraP2's limit on the Fermi function's argument (fd._FD_XMAX) set to 60. For the second set, our script finds the mean squared velocity at each energy in bins of 0.005 meV, on up to eight randomly shifted k-meshes.", "BoltzTraP2 interpolated the bands from 648 k-points that symmetry leaves distinct, and misses further points near the edges by about 1 meV. The crystal's lattice planes lie up to 8.6 Å apart, so each k-point near a band edge was put on a line of 12 across the zone, at right angles to those planes. As a check, the sums were repeated with lines of half as many, and with a Fourier series that is smoother from one line to the next, each time with other random shifts. That changes the given tables of Seebeck coefficients and conductivities by 3% or less, with a coefficient's size taken as at least 86 μV/K and at most 500.", "The highest power factor is sought among the dopings of 10¹⁷ to 10²¹ per cm³ that give the coefficient the carriers' own sign, and leave the Fermi level within 0.5 eV of the gap. At 900 K it is still rising at one of those limits.", "The remaining notes are on the crystal's structure and ground state.", "The crystal's relaxation began in space group P2_1 with 26 atoms in the primitive cell, and ended within 0.03 Å of the higher symmetry of space group Pmc2_1."]}, "run_times": {"this_property": ["r²SCAN+SOC single point with band energies, 8 runs (26 atoms, 36 k-points): from 22 s (bands at 8 k-points) to 2.9 min (bands at 58 k-points) on 16 vCPUs, summing to 11 min.", "Gaussian-process model of a hybrid's correction to the bands, 3 runs: 2 to 4 s each on 4 vCPUs (AMD EPYC), summing to 8 s.", "HSE06+SOC single point with band energies, 5 runs (26 atoms, 18 k-points, bands at 6 k-points, light settings): 86 s to 4.0 min each on 32 vCPUs, summing to 16 min.", "r²SCAN+SOC single point with band energies, 6 runs (26 atoms, 36 k-points): from 88 s (bands at 67 k-points) to 3.8 min (bands at 66 k-points) on 16 vCPUs (Intel Xeon), summing to 14 min.", "BoltzTraP2, band interpolation and Boltzmann transport, 3 runs (26 atoms, 42 bands): from 47 s (648 irreducible k-points) to 56 s (480 irreducible k-points) on 4 vCPUs (AMD EPYC), summing to 2.5 min.", "BoltzTraP2, band interpolation and search for valleys (26 atoms, 42 bands, 254 irreducible k-points): 4 s on 4 vCPUs (AMD EPYC).", "Together these used 15 vCPU-hours."]}}